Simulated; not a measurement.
{"material": "amorphous La₀.₉Hf₀.₁O₁.₅₅ on InAlAs₂", "family": "amorphous insulators on silicon, germanium and other cubic channels", "design": {"channel": "InAlAs2", "host": "La", "guest": "Hf", "share": 0.1, "nitrogen": 0}, "what": "one periodic stack of amorphous La₀.₉Hf₀.₁O₁.₅₅ and InAlAs₂(001), with two interfaces", "formula": "Al24Hf5In24La44As40O88", "method": "A stack is periodic, with two abrupt interfaces on InAlAs₂(001), and has no native oxide, interlayer, hydrogen or fixed charge. Both of the channel's faces end in Al and In. The insulator has just enough extra anions to take the electrons of the faces' cut bonds. The channel is an unstrained, ordered cell of eight atoms, and not a random alloy. The insulator was melted and quenched between the faces by the learned potential PET-MAD, with every mass set to 25 u, under restraints that keep the channel whole, its back bonds free of anions, the anions apart and the film unpolarised. Then r²SCAN relaxed it for up to about eight steps at one k-point, with the channel's inner planes held, and lined up the two sides by the potentials at their atoms. The insulator's edges are medians over 6 cells of the glass alone, which PET-MAD quenched and r²SCAN relaxed. They are from PBE0 with 1/ε∞ of exact exchange, in one snapshot of PET-MAD's zero-point and 300 K vibrations. The channel's edges are HSE06's at r²SCAN's lattice, with the valence edge raised as spin–orbit coupling raises r²SCAN's. The code is our DFT code, but for the channel's lattice and spin–orbit shift and the glass's ε∞, which are VASP's.", "check_against_measurements": {"summary": "This method failed its check, against internal photoemission from one group on 12 channels and photoemission from seven groups on silicon. Between channels, a change in the insulator's conduction edge over the channel's valence edge was 0.68 eV off (root mean square), where 0.5 was allowed and predicting no change gives 0.70. A change of insulator was 0.69 eV off for electrons, against 0.64, and 0.87 for holes, against 0.92. Without silica, both were about twice as far off as predicting no change. Against internal photoemission, the conduction edges of insulators other than silica lay 0.5 eV too low on silicon, on average, and 0.5 eV too high on germanium. Barriers for holes were 0.7 eV too high on average, and Al₂O₃'s and HfO₂'s on silicon 0.9 to 2.3 eV too high. Nine of the alloy channels weren't compared, SiGe among them. The channel's gap, which the barrier for electrons subtracts, is unchecked, as are the density, the permittivity and the bonds.", "properties": {}}, "caveats": ["The potential feels no long-range field, and it sets where the ions near the interface end up, and so the interface's dipole. Melting eight pairs again in r²SCAN moved their mean barriers by up to 0.7 eV, and the standard errors leave that out.", "A stack has a gap if r²SCAN gives it over 0.3 eV at its one k-point. The others are averaged in, and the mean is unsound if they are the majority.", "By our own rule, a cell is partly crystallised if its cations' strongest Bragg peak is over half a perfect crystal's. Glassy ones have 0.15 to 0.4 of it, and some lie between.", "The hybrid's gaps of these glasses can miss those of real films by about 2 eV either way. Silica's is 9.9 eV against a measured 8.9 (Afanas'ev and Stesmans, 2000)."], "this_stack": {"electron_barrier_ev": 1.886, "hole_barrier_ev": 1.912, "r2scan_gap_at_one_k_point_ev": 1.724}, "mean_of_all_stacks": {"electron_barrier_ev": 1.807, "hole_barrier_ev": 1.991, "percent_with_a_gap": 100.0}, "partly_crystallised": false, "strongest_bragg_peak_of_the_cations": 0.248, "mean_atom_of_the_channel_faces": {"bonds_to_insulator_anions": 2.125, "bonds_to_insulator_cations": 0.0, "bonds_along_the_face": 0.0, "share_with_under_four_bonds": 0.0}, "largest_force_left_ev_angstrom": 0.183, "quench_ps": 13.8, "structure_from_learned_potential": {"lattice_angstrom": [[11.771, 0.0, 0.0], [0.0, 11.771, 0.0], [0.0, 0.0, 34.134]], "sites_fractional": [["Al", 0.0025, 0.0495, 0.4516], ["In", 0.2356, 0.253, 0.4306], ["Al", 0.0313, 0.5243, 0.4324], ["In", 0.2453, 0.7497, 0.4353], ["Al", 0.5224, 0.0304, 0.4316], ["In", 0.7552, 0.2394, 0.4317], ["Al", 0.5296, 0.517, 0.4339], ["In", 0.7145, 0.7368, 0.4253], ["As", 0.119, 0.3883, 0.3868], ["As", 0.386, 0.1351, 0.388], ["As", 0.1096, 0.8811, 0.3928], ["As", 0.3941, 0.6316, 0.3931], ["As", 0.6178, 0.3717, 0.3898], ["As", 0.8987, 0.1242, 0.3903], ["As", 0.6019, 0.8836, 0.3865], ["As", 0.8886, 0.6317, 0.3914], ["Al", 0.0028, 0.2527, 0.3451], ["In", 0.2472, 0.9962, 0.3465], ["Al", 0.0071, 0.756, 0.3461], ["In", 0.2611, 0.5098, 0.3452], ["Al", 0.5016, 0.2539, 0.3441], ["In", 0.7553, 0.0045, 0.3458], ["Al", 0.4957, 0.7506, 0.3444], ["In", 0.7536, 0.5007, 0.3462], ["As", 0.1142, 0.125, 0.3017], ["As", 0.3858, 0.375, 0.3017], ["As", 0.1142, 0.625, 0.3017], ["As", 0.3858, 0.875, 0.3017], ["As", 0.6142, 0.125, 0.3017], ["As", 0.8858, 0.375, 0.3017], ["As", 0.6142, 0.625, 0.3017], ["As", 0.8858, 0.875, 0.3017], ["Al", 0.0, 0.0, 0.2586], ["In", 0.25, 0.25, 0.2586], ["Al", 0.0, 0.5, 0.2586], ["In", 0.25, 0.75, 0.2586], ["Al", 0.5, 0.0, 0.2586], ["In", 0.75, 0.25, 0.2586], ["Al", 0.5, 0.5, 0.2586], ["In", 0.75, 0.75, 0.2586], ["As", 0.1142, 0.375, 0.2155], ["As", 0.3858, 0.125, 0.2155], ["As", 0.1142, 0.875, 0.2155], ["As", 0.3858, 0.625, 0.2155], ["As", 0.6142, 0.375, 0.2155], ["As", 0.8858, 0.125, 0.2155], ["As", 0.6142, 0.875, 0.2155], ["As", 0.8858, 0.625, 0.2155], ["Al", 0.0, 0.25, 0.1724], ["In", 0.25, 0.0, 0.1724], ["Al", 0.0, 0.75, 0.1724], ["In", 0.25, 0.5, 0.1724], ["Al", 0.5, 0.25, 0.1724], ["In", 0.75, 0.0, 0.1724], ["Al", 0.5, 0.75, 0.1724], ["In", 0.75, 0.5, 0.1724], ["As", 0.1142, 0.125, 0.1293], ["As", 0.3858, 0.375, 0.1293], ["As", 0.1142, 0.625, 0.1293], ["As", 0.3858, 0.875, 0.1293], ["As", 0.6142, 0.125, 0.1293], ["As", 0.8858, 0.375, 0.1293], ["As", 0.6142, 0.625, 0.1293], ["As", 0.8858, 0.875, 0.1293], ["Al", 0.003, 0.9983, 0.0868], ["In", 0.2501, 0.2487, 0.0855], ["Al", 0.9983, 0.5011, 0.0861], ["In", 0.2502, 0.7487, 0.0879], ["Al", 0.5056, 0.9934, 0.0853], ["In", 0.7538, 0.2442, 0.0867], ["Al", 0.4979, 0.5003, 0.0875], ["In", 0.7535, 0.7463, 0.0842], ["As", 0.1107, 0.3769, 0.0435], ["As", 0.3862, 0.117, 0.0419], ["As", 0.1213, 0.876, 0.0425], ["As", 0.3737, 0.6139, 0.0449], ["As", 0.6089, 0.3703, 0.0456], ["As", 0.8885, 0.115, 0.0428], ["As", 0.614, 0.8612, 0.0393], ["As", 0.8863, 0.6186, 0.0374], ["Al", 0.9833, 0.2637, 0.0019], ["In", 0.2935, 0.9527, 0.0003], ["Al", 0.0303, 0.7361, 0.9993], ["In", 0.2223, 0.5169, 0.9984], ["Al", 0.5256, 0.2259, 0.0023], ["In", 0.7408, 0.0038, 0.9992], ["Al", 0.4778, 0.7335, 0.9999], ["In", 0.7587, 0.4594, 0.001], ["La", 0.4906, 0.5164, 0.5363], ["La", 0.5815, 0.1049, 0.9172], ["La", 0.8204, 0.3297, 0.9095], ["O", 0.1652, 0.2866, 0.6249], ["La", 0.6763, 0.1722, 0.8148], ["O", 0.7146, 0.8382, 0.7136], ["O", 0.6356, 0.0888, 0.554], ["O", 0.6414, 0.5956, 0.455], ["O", 0.0281, 0.9122, 0.6213], ["La", 0.6541, 0.5686, 0.8385], ["O", 0.9016, 0.4387, 0.6645], ["O", 0.9418, 0.7311, 0.8796], ["O", 0.8365, 0.5654, 0.8092], ["O", 0.303, 0.2412, 0.4883], ["O", 0.6919, 0.4803, 0.5507], ["O", 0.8581, 0.7048, 0.6418], ["O", 0.9632, 0.2647, 0.8719], ["O", 0.2963, 0.7159, 0.7844], ["O", 0.1863, 0.2724, 0.8171], ["O", 0.5078, 0.5713, 0.7958], ["O", 0.4454, 0.0318, 0.4744], ["La", 0.7738, 0.8768, 0.8616], ["La", 0.999, 0.3669, 0.6118], ["La", 0.3219, 0.2956, 0.6675], ["O", 0.3151, 0.4415, 0.772], ["La", 0.9643, 0.7877, 0.4849], ["O", 0.134, 0.1311, 0.5418], ["La", 0.8488, 0.9006, 0.6706], ["O", 0.9967, 0.7361, 0.8002], ["O", 0.6954, 0.71, 0.8954], ["La", 0.7924, 0.5154, 0.497], ["La", 0.6929, 0.2798, 0.5697], ["O", 0.3822, 0.0009, 0.6687], ["O", 0.8745, 0.0953, 0.683], ["O", 0.6778, 0.7636, 0.8124], ["O", 0.3388, 0.9726, 0.5554], ["O", 0.0784, 0.4746, 0.8132], ["O", 0.9959, 0.2831, 0.7646], ["O", 0.5972, 0.9357, 0.8838], ["O", 0.4724, 0.2315, 0.7124], ["O", 0.4679, 0.5989, 0.8782], ["O", 0.4074, 0.8421, 0.9746], ["O", 0.2742, 0.431, 0.9485], ["O", 0.7684, 0.3145, 0.4885], ["O", 0.7405, 0.2068, 0.7552], ["La", 0.9898, 0.0406, 0.57], ["La", 0.0285, 0.1292, 0.7233], ["O", 0.1858, 0.9862, 0.7192], ["O", 0.1963, 0.711, 0.6801], ["La", 0.3593, 0.089, 0.7398], ["O", 0.084, 0.378, 0.5473], ["O", 0.2263, 0.0155, 0.9477], ["Hf", 0.3182, 0.8024, 0.5515], ["O", 0.0698, 0.9441, 0.4802], ["La", 0.8276, 0.4021, 0.7613], ["La", 0.2121, 0.9005, 0.6563], ["La", 0.0275, 0.1156, 0.8334], ["O", 0.0665, 0.1937, 0.9681], ["La", 0.2686, 0.6049, 0.6179], ["La", 0.5338, 0.8741, 0.6857], ["O", 0.4739, 0.7104, 0.7194], ["La", 0.8388, 0.6424, 0.929], ["O", 0.2811, 0.8106, 0.492], ["La", 0.4969, 0.2462, 0.4831], ["O", 0.3514, 0.4883, 0.6663], ["O", 0.9445, 0.6299, 0.5278], ["O", 0.4885, 0.9489, 0.7477], ["O", 0.804, 0.013, 0.9416], ["La", 0.4921, 0.7787, 0.7809], ["La", 0.0055, 0.61, 0.6857], ["La", 0.5154, 0.3772, 0.7615], ["La", 0.2524, 0.0272, 0.494], ["O", 0.4648, 0.2742, 0.9589], ["O", 0.6248, 0.1306, 0.9855], ["Hf", 0.3313, 0.2177, 0.843], ["O", 0.7763, 0.8182, 0.4747], ["O", 0.6935, 0.3218, 0.6349], ["La", 0.12, 0.8501, 0.7651], ["La", 0.3078, 0.5996, 0.7228], ["O", 0.3928, 0.116, 0.8915], ["La", 0.4683, 0.4646, 0.9293], ["O", 0.1692, 0.7171, 0.5604], ["O", 0.8318, 0.5772, 0.7238], ["O", 0.3275, 0.8002, 0.6139], ["O", 0.4972, 0.313, 0.5431], ["O", 0.1886, 0.1889, 0.8895], ["O", 0.347, 0.3729, 0.8691], ["La", 0.1348, 0.5476, 0.5224], ["La", 0.7292, 0.9928, 0.5059], ["O", 0.5123, 0.6415, 0.9619], ["La", 0.0011, 0.0132, 0.9467], ["O", 0.8768, 0.3406, 0.9792], ["O", 0.3956, 0.2081, 0.6115], ["La", 0.2648, 0.222, 0.9495], ["O", 0.9219, 0.5012, 0.8882], ["O", 0.6426, 0.1061, 0.4502], ["O", 0.8221, 0.0543, 0.8387], ["O", 0.1171, 0.6284, 0.4555], ["O", 0.1477, 0.603, 0.87], ["O", 0.0204, 0.0122, 0.7774], ["La", 0.6861, 0.191, 0.6879], ["Hf", 0.1488, 0.3708, 0.7661], ["La", 0.4808, 0.0457, 0.6022], ["O", 0.4659, 0.446, 0.4723], ["O", 0.7112, 0.4811, 0.9416], ["O", 0.0825, 0.9629, 0.8859], ["O", 0.9734, 0.8099, 0.9595], ["O", 0.6631, 0.2436, 0.8831], ["O", 0.6333, 0.0176, 0.6509], ["Hf", 0.255, 0.0022, 0.8848], ["O", 0.0727, 0.5632, 0.6173], ["La", 0.497, 0.7774, 0.9084], ["O", 0.1013, 0.1596, 0.4554], ["La", 0.2702, 0.2786, 0.562], ["La", 0.3223, 0.5596, 0.8291], ["La", 0.1286, 0.7525, 0.9085], ["La", 0.9694, 0.7307, 0.5886], ["La", 0.1152, 0.3848, 0.8751], ["O", 0.1215, 0.5001, 0.7281], ["O", 0.4414, 0.6942, 0.554], ["O", 0.2577, 0.0489, 0.8284], ["O", 0.2071, 0.2457, 0.7271], ["La", 0.7267, 0.5058, 0.6651], ["O", 0.8948, 0.2243, 0.5685], ["O", 0.9795, 0.4494, 0.4728], ["O", 0.3062, 0.841, 0.8876], ["La", 0.9807, 0.2652, 0.5043], ["O", 0.6717, 0.3808, 0.807], ["O", 0.3004, 0.4821, 0.5603], ["O", 0.8923, 0.0841, 0.4861], ["Hf", 0.9824, 0.6052, 0.8371], ["O", 0.8972, 0.8854, 0.5441], ["O", 0.4558, 0.2106, 0.8028], ["O", 0.1278, 0.6499, 0.9744], ["O", 0.9717, 0.8065, 0.7171], ["La", 0.8216, 0.7365, 0.7602], ["O", 0.6672, 0.4027, 0.7165]]}, "structure_after_r2scan": {"lattice_angstrom": [[11.771, 0.0, 0.0], [0.0, 11.771, 0.0], [0.0, 0.0, 34.134]], "sites_fractional": [["Al", 0.9874, 0.0613, 0.4448], ["In", 0.232, 0.2533, 0.4317], ["Al", 0.0226, 0.5197, 0.431], ["In", 0.2345, 0.746, 0.433], ["Al", 0.509, 0.0276, 0.4307], ["In", 0.7527, 0.2249, 0.4365], ["Al", 0.5301, 0.5099, 0.4322], ["In", 0.7225, 0.7392, 0.4264], ["As", 0.1179, 0.387, 0.3862], ["As", 0.3813, 0.1391, 0.3868], ["As", 0.1067, 0.8794, 0.3898], ["As", 0.3916, 0.6306, 0.3933], ["As", 0.6213, 0.3655, 0.39], ["As", 0.8895, 0.1316, 0.3853], ["As", 0.6007, 0.8807, 0.3876], ["As", 0.8861, 0.6303, 0.3891], ["Al", 0.0035, 0.2547, 0.3441], ["In", 0.2475, 0.9965, 0.3466], ["Al", 0.0053, 0.7539, 0.3453], ["In", 0.2603, 0.5093, 0.3457], ["Al", 0.5021, 0.2548, 0.3446], ["In", 0.7507, 0.0008, 0.3459], ["Al", 0.4954, 0.7495, 0.345], ["In", 0.7511, 0.4971, 0.3467], ["As", 0.1142, 0.125, 0.3017], ["As", 0.3858, 0.375, 0.3017], ["As", 0.1142, 0.625, 0.3017], ["As", 0.3858, 0.875, 0.3017], ["As", 0.6142, 0.125, 0.3017], ["As", 0.8858, 0.375, 0.3017], ["As", 0.6142, 0.625, 0.3017], ["As", 0.8858, 0.875, 0.3017], ["Al", 0.0, 0.0, 0.2586], ["In", 0.25, 0.25, 0.2586], ["Al", 0.0, 0.5, 0.2586], ["In", 0.25, 0.75, 0.2586], ["Al", 0.5, 0.0, 0.2586], ["In", 0.75, 0.25, 0.2586], ["Al", 0.5, 0.5, 0.2586], ["In", 0.75, 0.75, 0.2586], ["As", 0.1142, 0.375, 0.2155], ["As", 0.3858, 0.125, 0.2155], ["As", 0.1142, 0.875, 0.2155], ["As", 0.3858, 0.625, 0.2155], ["As", 0.6142, 0.375, 0.2155], ["As", 0.8858, 0.125, 0.2155], ["As", 0.6142, 0.875, 0.2155], ["As", 0.8858, 0.625, 0.2155], ["Al", 0.0, 0.25, 0.1724], ["In", 0.25, 0.0, 0.1724], ["Al", 0.0, 0.75, 0.1724], ["In", 0.25, 0.5, 0.1724], ["Al", 0.5, 0.25, 0.1724], ["In", 0.75, 0.0, 0.1724], ["Al", 0.5, 0.75, 0.1724], ["In", 0.75, 0.5, 0.1724], ["As", 0.1142, 0.125, 0.1293], ["As", 0.3858, 0.375, 0.1293], ["As", 0.1142, 0.625, 0.1293], ["As", 0.3858, 0.875, 0.1293], ["As", 0.6142, 0.125, 0.1293], ["As", 0.8858, 0.375, 0.1293], ["As", 0.6142, 0.625, 0.1293], ["As", 0.8858, 0.875, 0.1293], ["Al", 0.002, 0.9995, 0.0868], ["In", 0.2489, 0.2502, 0.0858], ["Al", 0.9958, 0.5044, 0.086], ["In", 0.2501, 0.7487, 0.0881], ["Al", 0.5038, 0.9956, 0.0848], ["In", 0.7529, 0.2456, 0.087], ["Al", 0.4964, 0.5018, 0.0874], ["In", 0.7515, 0.7487, 0.0841], ["As", 0.1087, 0.3798, 0.0443], ["As", 0.3844, 0.1206, 0.0417], ["As", 0.1205, 0.8769, 0.044], ["As", 0.3722, 0.6142, 0.0445], ["As", 0.6098, 0.3733, 0.0466], ["As", 0.8878, 0.1184, 0.0432], ["As", 0.6125, 0.8647, 0.0386], ["As", 0.8851, 0.6231, 0.0373], ["Al", 0.9798, 0.2689, 0.0027], ["In", 0.2857, 0.9572, 0.0003], ["Al", 0.0271, 0.7449, 0.9992], ["In", 0.2149, 0.5229, 0.9985], ["Al", 0.5251, 0.2326, 0.0031], ["In", 0.7399, 0.0108, 0.9989], ["Al", 0.4726, 0.7386, 0.0], ["In", 0.756, 0.4643, 0.0011], ["La", 0.4741, 0.5153, 0.5334], ["La", 0.5837, 0.1119, 0.9172], ["La", 0.816, 0.3371, 0.9096], ["O", 0.1518, 0.3038, 0.6283], ["La", 0.6756, 0.1769, 0.8109], ["O", 0.7191, 0.864, 0.7167], ["O", 0.6189, 0.0974, 0.5452], ["O", 0.6381, 0.5974, 0.4514], ["O", 0.0247, 0.8912, 0.6251], ["La", 0.6468, 0.576, 0.8369], ["O", 0.8976, 0.4262, 0.6767], ["O", 0.936, 0.7404, 0.8797], ["O", 0.8325, 0.573, 0.8099], ["O", 0.2895, 0.2405, 0.4905], ["O", 0.6709, 0.4833, 0.5478], ["O", 0.8382, 0.7015, 0.6439], ["O", 0.9636, 0.2664, 0.8763], ["O", 0.2847, 0.7239, 0.7858], ["O", 0.1912, 0.2845, 0.8202], ["O", 0.4993, 0.5803, 0.7938], ["O", 0.42, 0.0301, 0.4707], ["La", 0.7698, 0.8835, 0.862], ["La", 0.9742, 0.3627, 0.6169], ["La", 0.3138, 0.2898, 0.6715], ["O", 0.3094, 0.4475, 0.7728], ["La", 0.9858, 0.7893, 0.4911], ["O", 0.1132, 0.1282, 0.5454], ["La", 0.8502, 0.898, 0.6705], ["O", 0.9923, 0.7425, 0.7999], ["O", 0.6901, 0.7169, 0.8956], ["La", 0.781, 0.5164, 0.4955], ["La", 0.6838, 0.2867, 0.566], ["O", 0.3931, 0.9604, 0.6518], ["O", 0.8969, 0.1035, 0.6698], ["O", 0.6693, 0.7709, 0.8129], ["O", 0.3211, 0.9588, 0.5551], ["O", 0.0752, 0.4822, 0.8154], ["O", 0.9934, 0.2832, 0.7693], ["O", 0.5939, 0.9425, 0.8839], ["O", 0.4456, 0.2276, 0.7199], ["O", 0.4625, 0.6109, 0.8773], ["O", 0.401, 0.8475, 0.9755], ["O", 0.2638, 0.4351, 0.9488], ["O", 0.7575, 0.3126, 0.4915], ["O", 0.752, 0.2089, 0.7507], ["La", 0.9801, 0.0485, 0.585], ["La", 0.029, 0.1351, 0.7225], ["O", 0.1919, 0.9926, 0.7165], ["O", 0.1898, 0.7042, 0.684], ["La", 0.3335, 0.1089, 0.7589], ["O", 0.0642, 0.3756, 0.5513], ["O", 0.218, 0.0187, 0.948], ["Hf", 0.2933, 0.7926, 0.5479], ["O", 0.0472, 0.9567, 0.4739], ["La", 0.826, 0.4084, 0.7588], ["La", 0.2157, 0.8833, 0.6553], ["La", 0.0227, 0.1267, 0.8315], ["O", 0.0639, 0.2007, 0.9689], ["La", 0.2433, 0.5765, 0.6207], ["La", 0.5356, 0.9227, 0.6964], ["O", 0.4603, 0.7482, 0.7222], ["La", 0.8332, 0.6499, 0.9294], ["O", 0.2416, 0.8186, 0.4888], ["La", 0.4888, 0.2304, 0.488], ["O", 0.3477, 0.4844, 0.6701], ["O", 0.9219, 0.6205, 0.529], ["O", 0.4747, 0.9753, 0.759], ["O", 0.797, 0.022, 0.9404], ["La", 0.477, 0.7946, 0.7853], ["La", 1.0, 0.6098, 0.6895], ["La", 0.5088, 0.3809, 0.7609], ["La", 0.2301, 0.0282, 0.4953], ["O", 0.4636, 0.2863, 0.9607], ["O", 0.6232, 0.137, 0.9858], ["Hf", 0.3335, 0.234, 0.8493], ["O", 0.792, 0.812, 0.4758], ["O", 0.718, 0.3402, 0.6303], ["La", 0.1176, 0.8485, 0.7614], ["La", 0.3139, 0.6063, 0.7245], ["O", 0.3917, 0.1245, 0.8956], ["La", 0.461, 0.4732, 0.9294], ["O", 0.1288, 0.7199, 0.5495], ["O", 0.8177, 0.5898, 0.7248], ["O", 0.2892, 0.7574, 0.6067], ["O", 0.479, 0.3121, 0.5464], ["O", 0.1913, 0.2005, 0.8922], ["O", 0.3502, 0.3888, 0.8731], ["La", 0.1138, 0.5386, 0.5217], ["La", 0.7368, 0.987, 0.5073], ["O", 0.5072, 0.649, 0.9615], ["La", 0.9948, 0.0279, 0.9436], ["O", 0.8731, 0.3447, 0.9798], ["O", 0.3725, 0.2006, 0.614], ["La", 0.2637, 0.2277, 0.953], ["O", 0.9188, 0.5076, 0.889], ["O", 0.628, 0.1002, 0.4503], ["O", 0.8195, 0.0588, 0.8358], ["O", 0.1087, 0.624, 0.4537], ["O", 0.1431, 0.6125, 0.8716], ["O", 0.0316, 0.0196, 0.7763], ["La", 0.7136, 0.2053, 0.6817], ["Hf", 0.1425, 0.3791, 0.7692], ["La", 0.4738, 0.0469, 0.5986], ["O", 0.4701, 0.435, 0.4705], ["O", 0.7074, 0.4883, 0.9422], ["O", 0.0807, 0.9753, 0.8841], ["O", 0.9715, 0.8224, 0.9602], ["O", 0.6644, 0.2455, 0.8809], ["O", 0.6311, 0.0476, 0.6507], ["Hf", 0.2526, 0.013, 0.8858], ["O", 0.0447, 0.5613, 0.62], ["La", 0.4926, 0.7851, 0.9086], ["O", 0.0904, 0.1664, 0.4536], ["La", 0.2535, 0.2792, 0.5651], ["La", 0.3147, 0.5678, 0.8297], ["La", 0.1246, 0.7642, 0.9087], ["La", 0.9503, 0.725, 0.5893], ["La", 0.1105, 0.3948, 0.8788], ["O", 0.1144, 0.5066, 0.7315], ["O", 0.4252, 0.7011, 0.537], ["O", 0.2649, 0.0654, 0.8297], ["O", 0.1954, 0.2508, 0.73], ["La", 0.7255, 0.5174, 0.6662], ["O", 0.8795, 0.2183, 0.569], ["O", 0.9722, 0.4433, 0.4713], ["O", 0.3024, 0.8515, 0.8873], ["La", 0.9721, 0.2578, 0.5071], ["O", 0.6706, 0.3844, 0.804], ["O", 0.2837, 0.4832, 0.5599], ["O", 0.8678, 0.1004, 0.4748], ["Hf", 0.9777, 0.6136, 0.8376], ["O", 0.892, 0.9067, 0.5488], ["O", 0.454, 0.2239, 0.8077], ["O", 0.1234, 0.6575, 0.9742], ["O", 0.9672, 0.8094, 0.7168], ["La", 0.8144, 0.7468, 0.7621], ["O", 0.6563, 0.4061, 0.7144]]}, "definitions": "The barrier for holes is the channel's valence edge less the insulator's, and that for electrons is the insulator's conduction edge less the channel's. By our own rule, the glass's valence edge passes over one filled level for every 20 anions, which in oxides usually puts it 0.2 to 0.7 eV under the highest, and with nitrogen can put it further. Its conduction edge passes over up to as many empty levels that are spread over fewer than ten atoms.", "run_times": ["r²SCAN and HSE06 on the channel's crystal in our DFT code (8 atoms): 322 s on 16 vCPUs (Intel Xeon).", "melt, quench and vibrations of the glass with PET-MAD, 6 runs (92 atoms): 702 to 2,034 s each on 4 vCPUs (AMD EPYC, Intel Xeon).", "r²SCAN relaxation of the glass in our DFT code, 6 runs (92 atoms): 170 to 773 s each on 16 vCPUs (AMD EPYC, Intel Xeon).", "levels of the glass in our DFT code, once with HSE06 and twice with dielectric-dependent PBE0, 6 runs (92 atoms): 469 to 843 s each on 16 vCPUs (AMD EPYC, Intel Xeon).", "melt and quench of the insulator on the channel with PET-MAD, 10 runs (225 atoms): 493 to 1,191 s each on 16 vCPUs (AMD EPYC, Intel Xeon).", "r²SCAN relaxation of the stack in our DFT code, 10 runs (225 atoms): 322 to 785 s each on 16 vCPUs (AMD EPYC, Intel Xeon)."]}